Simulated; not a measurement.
{"formula": "Ba3ZnTiWO9", "space_group": "P6_3mc", "property": "electric field gradients and quadrupole couplings", "method": {"name": "r²SCAN", "program": "dft", "known_error": "In our tests on 74 crystals, 83 quadrupole couplings of various elements lay typically 10% from the measured ones, and within 25% four times in five, though small ones can be far off."}, "notes": ["The gradients are for atoms at rest. Vzz is the tensor's principal value of largest size. A coupling is the size of eQVzz/h, for the isotope's tabulated quadrupole moment Q (Stone, IAEA, INDC(NDS)-0833, 2021). A site's number counts its element's sites in the structure's order.", "Spin–orbit coupling is left out, which can move the gradients at and beside W. In our tests it moved some heavy elements' by next to nothing, and Bi's in Bi₂Se₃ by over half.", "We haven't compared a gradient at W with measurement, so the known error doesn't cover it.", "The remaining notes are on the crystal's structure and ground state.", "In a wide-gap oxide of Ti, V, Nb, Ta, Mo or W, the gap in r²SCAN is typically 0 to 15% below the measured edge of absorption, by our tests."], "structure": {"cell": {"a": 5.81, "c": 14.192}, "sites": [["Ba", "2a", 0, 0, 0], ["Ba", "2b", "1/3", "2/3", 0.1476], ["Ba", "2b", "1/3", "2/3", 0.8382], ["Zn", "2a", 0, 0, 0.2413], ["Ti", "2b", "1/3", "2/3", 0.6022], ["W", "2b", "1/3", "2/3", 0.4017], ["O", "6c", 0.1717, 0.8283, 0.662], ["O", "6c", 0.1741, 0.8259, 0.3329], ["O", "6c", 0.4823, 0.5177, 0.4925]], "relaxed_in": "r²SCAN", "starting_structure": "a calculated one from the Materials Project"}, "values": {"sites": {"Ba1": {"Vzz_1e21_V_per_m2": 1.06, "asymmetry": 0.0, "isotope": "137Ba", "quadrupole_coupling_size_MHz": 6.07, "highest_NQR_line_MHz": 3.03}, "Ba2": {"Vzz_1e21_V_per_m2": 5.15, "asymmetry": 0.0, "isotope": "137Ba", "quadrupole_coupling_size_MHz": 29.4, "highest_NQR_line_MHz": 14.7}, "Ba3": {"Vzz_1e21_V_per_m2": -0.61, "asymmetry": 0.0, "isotope": "137Ba", "quadrupole_coupling_size_MHz": 3.46, "highest_NQR_line_MHz": 1.73}, "Zn": {"Vzz_1e21_V_per_m2": 0.9, "asymmetry": 0.0, "Vzz_axis": "along c", "isotope": "67Zn", "quadrupole_coupling_size_MHz": 2.65, "highest_NQR_line_MHz": 0.796}, "Ti": {"Vzz_1e21_V_per_m2": 2.2, "asymmetry": 0.0, "isotope": "49Ti", "quadrupole_coupling_size_MHz": 13.1, "highest_NQR_line_MHz": 2.81}, "W": {"Vzz_1e21_V_per_m2": -0.04, "asymmetry": 0.0}, "O1": {"Vzz_1e21_V_per_m2": 2.24, "asymmetry": 0.12, "isotope": "17O", "quadrupole_coupling_size_MHz": 1.39, "highest_NQR_line_MHz": 0.415}, "O2": {"Vzz_1e21_V_per_m2": 1.5, "asymmetry": 0.61, "isotope": "17O", "quadrupole_coupling_size_MHz": 0.928, "highest_NQR_line_MHz": 0.262}, "O3": {"Vzz_1e21_V_per_m2": -2.35, "asymmetry": 0.54, "isotope": "17O", "quadrupole_coupling_size_MHz": 1.46, "highest_NQR_line_MHz": 0.416}}}, "ground_state": {"method": "r²SCAN", "program": "dft", "energy_above_hull_meV_per_atom": 9, "magnetic_order": "none"}, "run_times": {"this_property": ["r²SCAN single point with electric field gradients (30 atoms, 147 k-points): 12 s on 16 vCPUs (AMD EPYC)."]}}